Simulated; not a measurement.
{"fragment": "H2O2", "formula": "H2O2", "covered_by": "acac*, 4 in the cell, or 2.3 a nm²", "abbreviations": {"acac": "acetylacetonate, C5H7O2"}, "face": "Mo(110)", "about": "Part of a network of reactions for the thermal atomic layer deposition of Mo on itself. The slab was cut from the crystal at rev-vdW-DF2's lattice (a = 3.149 Å), and is 6.7 Å thick, with its lowest 50% of atoms held. In rev-vdW-DF2's tests of this slab with Cl, CO and an adatom, a finer k-mesh than the energies' moved an energy of adsorption by up to 0.03 eV (1.5%), a wider cell (where the site was the same) by 0.02 eV (0.8%), and more held layers by 0.02 eV (0.9%), where the percentages are of those energies' mean size. ", "method": "Plane-wave PAW DFT in our DFT code. rev-vdW-DF2 made the structures and vibrations, from starts that learned potentials proposed, and r²SCAN+rVV10, optB88-vdW and RPBE are single points on those structures. optB88-vdW is close kin to rev-vdW-DF2, so their agreement shows little. RPBE has no dispersion, so it binds large fragments too weakly, to the slab and to each other. A star marks what is adsorbed. Energies are electronic, with no zero-point energy unless they say so. PET-MAD ran with D3 dispersion. The slab is Mo100, with its lowest 50 atoms held, in a cell of 1.75 nm² by 25 Å, with a dipole correction. Its k-mesh is 2×2 shifted for structures and 3×3 for energies, which are extrapolated from a Gaussian smearing of 0.2 eV. Each energy had a search for lower electronic states. rev-vdW-DF2's also tested for a magnet, and the other methods have spin only where it found one. In a bond or a structure the slab's atoms are marked (s) and the layer's (l), and z is from the slab's highest atom under the layer alone. Atoms count as bonded within 1.22 times the sum of their covalent radii plus 0.1 Å, and hollows of different stacking aren't told apart. The layer's copies are spectators, and whatever the equation names is added to them. Every structure has that same count, which stay whole on the slab but are arranged anew, and its energy is taken against the layer alone, as its own search arranged it, which needn't be the lowest way. What is added can squeeze the spectators into the rest of a small cell, which can cost more than on a wide face at this coverage. Only a metal atom that is added, bare or in a complex, may bond to spectators, and not if one of its ligands is their like. Any other bond to one counts as another species, and so as another step. Whether such a layer would form, or last at a process's temperature, isn't tested here.", "the_layer_alone_in_rev-vdW-DF2": {"copies_by_their_bonds": {"C to 1 Mo (×2); C to 2 Mo; O to 2 Mo (×2)": 3, "C to 2 Mo (×3); O to 2 Mo; O to 3 Mo": 1}}, "known_errors": ["Against 9 binding energies of H, O and small molecules on Ru, Rh and Ir, derived from measurements, the mean absolute error was 0.33 eV (29% of the mean size) in rev-vdW-DF2, 0.49 (43%) in r²SCAN+rVV10, 0.33 (29%) in optB88-vdW and 0.29 (25%) in RPBE. In rev-vdW-DF2, all of them were too strong. RPBE's error is mostly that of NH₃ and two alkanes, which it binds too weakly or not at all. In rev-vdW-DF2, 7 differences between them of over 0.2 eV (0.61 on average) were 25% off, and 100% had the right sign. So rev-vdW-DF2 missed our pass mark (0.2 eV and 25%, with differences under 50% off and 85% right in sign). Trends between faces are barely tested. No measured case had a halogen, a precursor or a large ligand, or was on Mo or a compound.", "That check is of clean faces. Among spectators only two values were checked, water's binding among O on Ru and CO's barrier to burning among O on Rh (with 0.44 of a layer, against the measured 0.5), and the mean absolute error was 0.18 eV (20% of the mean size) in rev-vdW-DF2, 0.33 (37%) in r²SCAN+rVV10, 0.18 (21%) in optB88-vdW and 0.27 (30%) in RPBE. These are too few for a pass.", "A lower arrangement may exist. A fragment that is no step's reactant has seldom had such a start.", "Of 161 random states and tops on covered faces, a search twice as long from another seed found one lower by over 0.1 eV for 29 (18%), by 1.12 eV at most, and only a higher one for 25. It found one for 1 of the 2 that had none.", "In 14 random cases with no spin in the narrower cells, VASP's r²SCAN+rVV10 gave the saddles' heights over their two ends within 0.008 eV of this program's on average (1.0% of their mean size), and 0.04 eV at worst."], "search": "The learned potential PET-MAD relaxed 73 starts, and then 48 changes to the lowest. Some were set aside, as it broke up (45 starts). Another learned potential relaxed the lowest again. DFT relaxed 4 of the proposed structures.", "outcome": "No minimum was found in which it and the layer both stay whole, with no bond between them that would count as another species. In rev-vdW-DF2 the lowest of the starts that broke gave 2 OH*.", "run_times": ["a search for a fragment's layers with the learned potential PET-MAD (212 atoms): 4,289 s on 16 vCPUs (AMD EPYC).", "anneals by molecular dynamics, and relaxations with a learned potential, and not DFT (156 atoms): 136 s on one shared H100.", "relaxations with a learned potential, and not DFT, 2 runs (156 to 160 atoms): 3 s each on one shared H100.", "rev-vdW-DF2 relaxation of a slab in our DFT code, 8 runs (156 to 160 atoms): 498 to 981 s each on 16 vCPUs (AMD EPYC, Intel Xeon).", "a run of our DFT code that needed more memory, 2 runs (156 atoms): 304 to 345 s each on 16 vCPUs (AMD EPYC).", "rev-vdW-DF2 single point on a slab in our DFT code, with a search for lower electronic states, 2 runs (156 atoms): 426 to 485 s each on 32 vCPUs (AMD EPYC).", "a search for a fragment's poses with the learned potential PET-MAD (104 atoms): 360 s on 16 vCPUs (AMD EPYC).", "a search for a fragment's poses among spectators with the learned potential PET-MAD (160 atoms): 1,083 s on 16 vCPUs (AMD EPYC).", "r²SCAN+rVV10 single point on a slab in our DFT code, with a search for lower electronic states (156 atoms): 420 s on 16 vCPUs (AMD EPYC).", "optB88-vdW single point on a slab in our DFT code, with a search for lower electronic states (156 atoms): 179 s on 16 vCPUs (AMD EPYC).", "RPBE single point on a slab in our DFT code, with a search for lower electronic states (156 atoms): 149 s on 16 vCPUs (AMD EPYC).", "rev-vdW-DF2 single point on a slab in our DFT code, with a search for lower electronic states (156 atoms): 78 s on 16 vCPUs (AMD EPYC)."]}